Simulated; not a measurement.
{"formula": "SrMgAg4In2", "space_group": "R-3m", "property": "relaxed structure and formation energy", "method": {"name": "r²SCAN", "program": "dft", "known_error": "On alloys and other crystals with few anions or none in our tests, it missed measured formation enthalpies by 0.05 eV per atom and volumes by 1.5% on average. Its competing phases and elements may have used any of our builds. Put on one zero, their energies agreed within 0.13 meV per atom in nine of ten, but about one magnetic run in fifty ended in another state."}, "notes": ["A learned potential took the relaxation's first steps, and DFT finished it. No distortion of lower symmetry was looked for, except any that an order of spins or orbitals brings, so the crystal may be unstable against one.", "The hull is built from a list of measured and predicted phases of these elements, in the same method. Most of those were relaxed by a learned potential and then loosely by DFT, which in a few left the potential's cell as it was.", "In our tests the cohesive energies of 22 transition metals missed by 0.4 eV per atom on average, and a compound carries its elements' errors in proportion.", "The states at the Fermi level are averaged over about 0.1 eV.", "A label such as Ag1 counts that element's sites, in the structure's order.", "Our list of phases has no other structure of this formula, so none was compared."], "structure": {"cell": {"a": 4.73, "c": 27.615}, "sites": [["Sr", "3a", 0, 0, 0], ["Mg", "3b", 0, 0, 0.5], ["Ag", "6c", 0, 0, 0.1348], ["Ag", "6c", 0, 0, 0.4024], ["In", "6c", 0, 0, 0.2433]], "relaxed_in": "r²SCAN", "before_relaxation": {"source": "a calculated one from the Alexandria database", "space_group": "R-3m", "cell": {"a": 4.814, "c": 27.148}, "sites": [["Sr", "3a", 0, 0, 0], ["Mg", "3b", 0, 0, 0.5], ["Ag", "6c", 0, 0, 0.134], ["Ag", "6c", 0, 0, 0.3993], ["In", "6c", 0, 0, 0.2451]]}}, "values": {"formation_energy_eV_per_atom": -0.215, "energy_above_hull_meV_per_atom": 83, "cohesive_energy_eV_per_atom": 2.69, "band_gap_eV": 0.0, "states_at_fermi_level_per_eV_per_atom": 0.35, "unenhanced_sommerfeld_coefficient_mJ_per_K2_per_mol_of_atoms": 0.83, "density_g_per_cm3": 7.2, "volume_Å3_per_atom": 22.29, "magnetic_order": "none", "dimensions_of_bonding": 3, "is_polar": false, "nearest_neighbours_Å": {"Mg–Ag": 2.7, "Ag–In": 2.79, "Sr–Ag": 3.33}, "neighbours": {"Sr": "8 Ag (6 at 3.33 and 2 at 3.72 Å) and 6 In at 3.69 Å", "Mg": "8 Ag (2 at 2.70 and 6 at 2.87 Å) [cube]", "Ag1": "3 Mg at 2.87 Å, 4 In at 3.00 Å, 6 Ag (3 at 3.25 and 3 at 3.28 Å) and 1 Sr at 3.72 Å", "Ag2": "1 Mg at 2.70 Å, 3 In at 2.79 Å, 3 Ag at 3.28 Å and 3 Sr at 3.33 Å", "In": "7 Ag (3 at 2.79 and 4 at 3.00 Å), 3 Mg at 3.45 Å and 3 Sr at 3.69 Å"}, "lowest_mixture_of_other_formulas": [{"formula": "Mg3Ag13", "space_group": "P4mm", "share_of_atoms": 0.5, "formation_energy_eV_per_atom": -0.098, "structure_is_by_analogy": true}, {"formula": "SrIn2", "space_group": "P6_3/mmc", "share_of_atoms": 0.375, "formation_energy_eV_per_atom": -0.621, "structure_is_from": "the Materials Project"}, {"formula": "MgAg3", "space_group": "Cmcm", "share_of_atoms": 0.125, "formation_energy_eV_per_atom": -0.13, "structure_is_by_analogy": true}], "energy_above_that_mixture_meV_per_atom": 83}, "notes_on_the_results": {"notes": ["The formation energy is relative to fcc Sr (ferromagnetic in r²SCAN, unlike the real metal; the moments lower that metal by about 8 meV per Sr atom), hcp Mg, fcc Ag and tetragonal In.", "No lower state came from starting with parallel spins."]}, "run_times": {"relaxation_and_ground_state": ["The learned potential PET-MAD, first guess at the structure, which DFT may not use (8 atoms): 10 s on 4 vCPUs (AMD EPYC).", "r²SCAN single point, 5 runs (8 atoms): from 5 s (242 k-points, light settings) to 11 s (242 k-points, spin-polarised, light settings) on 4 vCPUs (AMD EPYC), summing to 45 s.", "r²SCAN relaxation (8 atoms, 256 k-points, 6 steps): 9 s on 16 vCPUs (AMD EPYC).", "r²SCAN single point with band energies (8 atoms, 338 k-points, bands at 154 k-points): 9 s on 16 vCPUs (AMD EPYC).", "Together these used 8.5 vCPU-minutes."]}}